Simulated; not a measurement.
{"formula": "RbPO3", "space_group": "Pnma", "property": "dielectric response", "method": {"name": "r²SCAN perturbation theory, at 0 K", "program": "dft", "known_error": "In our tests against measurements, in r²SCAN, electronic permittivities of main-group and closed-shell compounds were typically 4% too high (65 crystals)."}, "notes": ["The indices and the reflectance, at normal incidence, hold well below the gap and above the vibrations, and the polarisability is by Clausius and Mossotti's relation. A single permittivity is a mean over directions, and the single index and the reflectance follow from the mean electronic permittivity. The principal indices are listed lowest first, and the birefringence is their spread.", "Tensors have x along a and y in the plane of a and b, and a Born tensor is that of the atom at its site's listed position, with a row for each direction of the field. An element's sites are numbered in the structure's order.", "The listed frequencies are harmonic, at Γ and transverse, with each degenerate set given once, and a negative one is imaginary. Stability away from Γ wasn't calculated.", "The remaining notes are on the crystal's structure and ground state.", "A real form can lie above another if it is made at high pressure or temperature. DFT can also misrank two forms, as r²SCAN puts rutile above anatase, and hcp Co above bcc.", "The gap in r²SCAN is typically 20 to 30% too narrow, by our tests."], "structure": {"cell": {"a": 4.524, "b": 6.114, "c": 12.796}, "sites": [["Rb", "4c", 0.2228, 0.25, 0.0948], ["P", "4c", 0.3286, 0.25, 0.8248], ["O", "4c", 0.1718, 0.25, 0.7115], ["O", "8d", 0.229, 0.54, 0.3798]], "relaxed_in": "r²SCAN", "starting_structure": "a calculated one from the Materials Project"}, "values": {"static_permittivity": null, "electronic_permittivity": 2.22, "ionic_permittivity": null, "refractive_index": 1.49, "principal_refractive_indices": [1.481, 1.486, 1.499], "birefringence": 0.017, "reflectance_below_the_gap": 0.039, "electronic_polarisability_Å3_per_formula_unit": 6.09, "static_permittivity_tensor": null, "electronic_permittivity_tensor": [[2.25, 0, 0], [0, 2.21, 0], [0, 0, 2.19]], "born_charges_e": [{"site": "Rb", "mean": 1.23, "tensor": [[1.24, 0, 0], [0, 1.3, 0], [-0.02, 0, 1.16]]}, {"site": "P", "mean": 3.29, "tensor": [[3.67, 0, 0.34], [0, 2.93, 0], [-0.48, 0, 3.25]]}, {"site": "O1", "mean": -1.73, "tensor": [[-2.54, 0, -1.14], [0, -0.85, 0], [-0.9, 0, -1.8]]}, {"site": "O2", "mean": -1.39, "tensor": [[-1.18, 0.09, 0], [0.09, -1.69, 0.28], [-0.13, 0.4, -1.3]]}], "infrared_active_frequencies_cm-1": [-44, 74, 79, 89, 112, 113, 219, 280, 281, 403, 446, 511, 533, 588, 631, 748, 862, 1007, 1082, 1148, 1254], "permittivity_that_each_adds": null, "other_optical_frequencies_cm-1": [-13, 10, 35, 42, 47, 59, 77, 81, 92, 101, 108, 112, 114, 130, 133, 210, 282, 285, 391, 392, 400, 420, 421, 454, 509, 533, 594, 627, 753, 862, 1022, 1145, 1147, 1246, 1254, 1263], "highest_polar_longitudinal_frequency_cm-1": 1316}, "ground_state": {"method": "r²SCAN", "program": "dft", "energy_above_hull_meV_per_atom": 12, "magnetic_order": "none"}, "notes_on_the_results": {"notes": ["The static permittivity is too unsure to count as a result. A vibration at Γ is imaginary, at 44i cm⁻¹, so in r²SCAN the crystal would distort, unless zero-point motion or heat holds it. The ions' response holds only at a minimum. Moving the atoms along the vibration at 44i cm⁻¹ would lower the space group to Pna2_1. From the electrons and the real vibrations alone, the static permittivity would be 5.13 along a, 4.76 along b and 5.77 along c, with a mean of 5.22.", "The lowest optical vibration's kinetic energy is 95% O, and the highest one's 54% O and 46% P.", "By site, the lowest vibration's kinetic energy is 59% O2 and 37% O1.", "The structure's symmetry forbids piezoelectricity.", "The remaining notes are on the crystal's structure and ground state.", "The crystal lies 12 meV per atom above another structure of this formula, a measured one (COD 2310557) in space group P2_1/c."]}, "run_times": {"this_property": ["r²SCAN DFPT Γ-point phonons, permittivity and Born charges with their ground state (20 atoms, 24 k-points, further k-points of its own for the field's response): 43 s on 16 vCPUs (Intel Xeon)."]}}